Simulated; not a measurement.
{"formula": "Hf2MoNi", "space_group": "P4/mmm", "property": "electric field gradients and quadrupole couplings", "method": {"name": "r²SCAN", "program": "our DFT code", "known_error": "In our tests on 74 crystals, 83 quadrupole couplings of various elements lay typically 10% from the measured ones, and within 25% four times in five, though small ones can be far off."}, "notes": ["The gradients are for atoms at rest. Vzz is the tensor's principal value of largest size. A coupling is the size of eQVzz/h, for the isotope's tabulated quadrupole moment Q (Stone, IAEA, INDC(NDS)-0833, 2021).", "Spin–orbit coupling is left out, which can move the gradients at and beside Hf. In our tests it moved some heavy elements' by next to nothing, and Bi's in Bi₂Se₃ by over half.", "The gradient at Ni is less sure than the known error says. In our repeats of gradients over 0.3 × 10²¹ V/m² that passed our other checks, our DFT code's and VASP's sizes differed by over a quarter at 17 of 48 sites of Ni and 12 of 44 of Ir, against 4% of all others."], "caution": "Some of these results are doubtful; see the notes after them.", "values": {"sites": {"Hf": {"Vzz_1e21_V_per_m2": 9.95, "asymmetry": 0.0, "Vzz_axis": "along c", "isotope": "177Hf", "quadrupole_coupling_size_MHz": 811, "highest_NQR_line_MHz": 174}, "Mo": {"Vzz_1e21_V_per_m2": 7.26, "asymmetry": 0.0, "isotope": "95Mo", "quadrupole_coupling_size_MHz": 3.86, "highest_NQR_line_MHz": 1.16}, "Ni": {"Vzz_1e21_V_per_m2": -3.06, "asymmetry": 0.0, "isotope": "61Ni", "quadrupole_coupling_size_MHz": 12.0, "highest_NQR_line_MHz": 5.99}}}, "structure": {"cell": {"a": 3.271, "c": 6.359}, "sites": [["Hf", "2g", 0, 0, 0.2526], ["Mo", "1c", 0.5, 0.5, 0], ["Ni", "1d", 0.5, 0.5, 0.5]], "relaxed_in": "r²SCAN", "starting_structure": "a calculated one from the Alexandria database"}, "ground_state": {"method": "r²SCAN", "program": "our DFT code", "energy_above_hull_meV_per_atom": 80, "magnetic_order": "none"}, "notes_on_the_results": {"notes": ["At Mo and Ni, a coarser mesh of k-points may change the gradient by up to a quarter, or by 0.04 × 10²¹ V/m² where it is small."]}, "run_times": {"this_property": ["Our DFT code, r²SCAN single point with electric field gradients (4 atoms, 14,872 k-points): 23 s on 16 vCPUs (AMD EPYC).", "Our DFT code, r²SCAN single point with electric field gradients (4 atoms, 5,776 k-points): 39 s on 4 vCPUs (AMD EPYC).", "Together these used 8.7 vCPU-minutes."]}}